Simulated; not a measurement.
{"formula": "C8H5ClIN3", "space_group": "Pna2_1", "property": "orbital make-up of the electronic states", "method": {"name": "r²SCAN+rVV10, with Löwdin's projections of the states", "program": "our DFT code", "known_error": "In our tests on 61 crystals, our DFT code and VASP agreed within 0.05 eV on a centre and 1 point on a share nine times in ten, but another choice of orbitals often changes a share by 10 to 60% of itself, and typically moves a centre by 0.1 eV, or by 0.3 for an early metal's d and 0.7 for a metal's p."}, "notes": ["Our DFT code projects the states on free atoms' orbitals, made orthogonal by Löwdin's method, and our own script averages over energy, so counts and shares are approximate.", "A shell's centre is the mean energy of the middle 80% of its filled states, over all its element's atoms, and its marks are the means around their 10% and 90% points. Its count includes its share of the bonds, so a formally empty shell has one too.", "Energies are from the valence-band top, and states are counted down to −12 eV. A shell may have gaps between its marks, so its centre is a mean and needn't be a level. Weight in a distant band can pull a mark far out, and the centre too.", "The shares of the highest filled and the lowest empty state are means over any states that are degenerate with them. Those within 0.3 eV can differ, since a flatter band nearby can outweigh that state.", "The rest of the states lies in shells that aren't named, such as most elements' outer s, or in no orbital, as between the atoms.", "These states are calculated without spin–orbit coupling, which would split I 5p.", "The remaining notes are on the crystal's structure and ground state.", "In a crystal of molecules, the gap in r²SCAN+rVV10 was typically 35 to 45% narrower than by G₀W₀ in our tests."], "caution": "Some of these results are doubtful; see the notes after them.", "values": {"filled_shells": {"C 2p": {"electrons_per_atom": 2.7, "centre_eV": -4.99, "lower_mark_eV": -9.7, "upper_mark_eV": -1.0}, "H 1s": {"electrons_per_atom": 0.7, "centre_eV": -6.06, "lower_mark_eV": -10.0, "upper_mark_eV": -3.6}, "N 2p": {"electrons_per_atom": 3.1, "centre_eV": -4.91, "lower_mark_eV": -10.4, "upper_mark_eV": -1.7}, "I 5p": {"electrons_per_atom": 4.8, "centre_eV": -1.68, "lower_mark_eV": -4.8, "upper_mark_eV": -0.3}, "Cl 3p": {"electrons_per_atom": 5.1, "centre_eV": -3.25, "lower_mark_eV": -6.4, "upper_mark_eV": -1.4}}, "shares_within_0.3_eV_of_the_valence_band_top_percent": {"C 2p": 51, "I 5p": 32, "N 2p": 12, "Cl 3p": 4, "the rest": 1}, "shares_within_0.3_eV_of_the_conduction_band_bottom_percent": {"C 2p": 52, "N 2p": 41, "I 5p": 1, "the rest": 5}, "shares_of_the_highest_filled_state_percent": {"C 2p": 64, "I 5p": 17, "N 2p": 12, "Cl 3p": 6, "the rest": 1}, "shares_of_the_lowest_empty_state_percent": {"C 2p": 54, "N 2p": 38, "I 5p": 2, "the rest": 5}}, "structure": {"cell": {"a": 17.055, "b": 4.145, "c": 13.16}, "sites": [["C", "4a", 0.0227, 0.0429, 0], ["C", "4a", 0.049, 0.118, 0.098], ["C", "4a", 0.1818, 0.5368, 0.9498], ["C", "4a", 0.1927, 0.5512, 0.845], ["C", "4a", 0.1918, 0.3806, 0.3721], ["C", "4a", 0.2055, 0.365, 0.476], ["C", "4a", 0.2318, 0.6959, 0.0165], ["C", "4a", 0.2438, 0.2233, 0.3074], ["H", "4a", 0.0257, 0.1066, 0.4761], ["H", "4a", 0.1423, 0.5142, 0.3423], ["H", "4a", 0.1531, 0.426, 0.7945], ["H", "4a", 0.2224, 0.6837, 0.0976], ["H", "4a", 0.2338, 0.2333, 0.2261], ["N", "4a", 0.0684, 0.1942, 0.9337], ["N", "4a", 0.1108, 0.313, 0.0911], ["N", "4a", 0.12, 0.352, 0.991], ["I", "4a", 0.0008, 0.9729, 0.2342], ["Cl", "4a", 0.1421, 0.5568, 0.5598]], "relaxed_in": "r²SCAN+rVV10", "starting_structure": "a measured one from the Crystallography Open Database"}, "ground_state": {"method": "r²SCAN+rVV10", "program": "our DFT code", "energy_above_hull_meV_per_atom": 386, "magnetic_order": "none"}, "notes_on_the_results": {"notes": ["What a shell has below the lowest energy that is counted, as in the 2s bands of N, O and F, is left out, so its count can be short. That limit may run through a band here, so the marks and centres of H 1s and N 2p may depend on it."]}, "run_times": {"this_property": ["Our DFT code, r²SCAN+rVV10 single point with density of states (72 atoms, 54 k-points, 280-point k-mesh for the density of states): 9.8 min on 16 vCPUs (Intel Xeon)."]}}